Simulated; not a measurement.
{"formula": "BiU4O4Te2", "space_group": "I4/mmm", "property": "a calculation that gave no result", "of": {"calculation": "relaxation and ground state"}, "method": {"name": "r²SCAN", "program": "dft"}, "structure": {"left_out_as_possibly_compressed": true, "relaxed_in": null, "starting_structure": "a calculated one, made by putting other elements into a structure from the Materials Project or the Crystallography Open Database and relaxing it with the learned potential PET-OMat"}, "notes_on_the_results": {"notes": ["The electrons settled in another state when the bands were calculated."]}, "run_times": {"relaxation_and_ground_state": ["r²SCAN single point, 12 runs (11 atoms): from 56 s (200 k-points, light settings) to 5.0 min (200 k-points, spin-polarised, light settings) on 4 vCPUs (Intel Xeon), summing to 38 min.", "r²SCAN single point, 14 runs (spin-polarised): from 21 s (11 atoms, 192 k-points, light settings) to 8.1 min (22 atoms, 100 k-points, light settings) on 16 vCPUs, summing to 39 min.", "r²SCAN relaxation, 9 runs (spin-polarised): from 2.5 min (11 atoms, 200 k-points, 10 steps) to 26 min (22 atoms, 200 k-points, 7 steps) on 16 vCPUs (Intel Xeon), summing to 1.9 h.", "r²SCAN relaxation (22 atoms, 100 k-points, spin-polarised, 11 steps): 29 min on 32 vCPUs (Intel Xeon).", "r²SCAN single point, 2 runs (22 atoms, 100 k-points, spin-polarised, light settings): 36 s to 2.3 min each on 16 vCPUs (Intel Xeon).", "r²SCAN single point (11 atoms, 81 k-points, spin-polarised, light settings): 53 s on 4 vCPUs (Intel Xeon).", "r²SCAN relaxation, with its SCF unconverged (22 atoms, 100 k-points, spin-polarised): 2.9 min on 16 vCPUs (Intel Xeon).", "r²SCAN single point with band energies, 4 runs (22 atoms, 200 k-points, bands at 125 k-points, spin-polarised): 7.5 to 12 min each on 16 vCPUs (Intel Xeon), summing to 39 min.", "r²SCAN single point with band energies (22 atoms, 200 k-points, bands at 125 k-points, spin-polarised): 29 min on 32 vCPUs (Intel Xeon).", "Together these used 86 vCPU-hours."]}}